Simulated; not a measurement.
{"formula": "Ba4GaO", "space_group": "Pmn2_1", "property": "Bader charges", "method": {"name": "r²SCAN, with Bader's analysis of the density", "program": "our DFT code", "known_error": "In our tests on over 100 crystals, our DFT code's and VASP's mean charges of an element differed by 0.01 e in the median, and by about 0.3 e at most, in perchlorates, where our DFT code's match a calculation with all the electrons."}, "notes": ["Sites are numbered by element in the order of the structure's list, and are given only where an element's atoms differ by 0.05 e or more.", "A Bader charge is not an oxidation state: in a salt it's usually smaller, and in an alloy it also counts how the atoms share the space.", "Our own script averages the atoms' charges, and gives any maximum of the density on a bond between two like atoms of a non-metal or metalloid to those atoms.", "Electrons between the atoms, as in an electride, count as an atom's unless the density has a maximum there.", "The remaining notes are on the crystal's structure and ground state.", "r²SCAN can give a metal moments that are too large, or that the real one lacks, and can choose the wrong order."], "caution": "The crystal's structure or ground state is in some doubt; see the notes after the results.", "structure": {"cell": {"a": 10.874, "b": 7.765, "c": 5.75}, "sites": [["Ba", "2a", 0, 0.1125, 0], ["Ba", "2a", 0, 0.7907, 0.4953], ["Ba", "4b", 0.1851, 0.3136, 0.4969], ["Ga", "2a", 0, 0.5296, 0.9952], ["O", "2a", 0, 0.114, 0.4832]], "relaxed_in": "r²SCAN", "starting_structure": "a calculated one from the Alexandria database"}, "values": {"mean_charges_e": {"Ba": 0.91, "Ga": -2.13, "O": -1.49}, "charges_of_unlike_sites_e": {"Ba1": 0.69, "Ba2": 1.0, "Ba3": 0.97}, "mean_basin_volumes_Å3": {"Ba": 41.5, "Ga": 58.5, "O": 18.5}}, "ground_state": {"method": "r²SCAN", "program": "our DFT code", "energy_above_hull_meV_per_atom": 39, "magnetic_order": "ferromagnetic", "kind_of_order_is_decided_in_this_method": false}, "notes_on_the_results": {"notes": ["The remaining notes are on the crystal's structure and ground state.", "The magnetic order is undecided, since the lowest states are too close to rank with confidence."]}, "run_times": {"this_property": ["Our DFT code, r²SCAN single point with Bader charges (12 atoms, 224 k-points, spin-polarised): 2.5 min on 16 vCPUs (AMD EPYC)."]}}